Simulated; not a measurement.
{"formula": "MgWTe3O12", "space_group": "P2", "property": "orbital make-up of the electronic states", "method": {"name": "r²SCAN, with Löwdin's projections of the states", "program": "our DFT code", "known_error": "In our tests on 61 crystals, our DFT code and VASP agreed within 0.05 eV on a centre and 1 point on a share nine times in ten, but another choice of orbitals often changes a share by 10 to 60% of itself, and typically moves a centre by 0.1 eV, or by 0.3 for an early metal's d and 0.7 for a metal's p."}, "notes": ["Our DFT code projects the states on free atoms' orbitals, made orthogonal by Löwdin's method, and our own script averages over energy, so counts and shares are approximate.", "A shell's centre is the mean energy of the middle 80% of its filled states, over all its element's atoms, and its marks are the means around their 10% and 90% points. Its count includes its share of the bonds, so a formally empty shell has one too.", "What a shell has below the lowest energy that is counted, as in the 2s bands of N, O and F, is left out, so its count can be short.", "Energies are from the valence-band top, and states are counted down to −12 eV, or −17 for Te 5s. A shell may have gaps between its marks, so its centre is a mean and needn't be a level. Weight in a distant band can pull a mark far out, and the centre too.", "The shares of the highest filled and the lowest empty state are means over any states that are degenerate with them. Those within 0.3 eV can differ, since a flatter band nearby can outweigh that state.", "The rest of the states lies in shells that aren't named, such as most elements' outer s, or in no orbital, as between the atoms. Most metals' empty p shells aren't projected on, so their neighbours' counts and shares take in part of that weight.", "These states are calculated without spin–orbit coupling, which would split Te 5p and W 5d.", "The remaining notes are on the crystal's structure and ground state.", "The gap in r²SCAN is typically 20 to 30% too narrow, by our tests."], "caution": "The crystal's structure or ground state is in some doubt; see the notes after the results.", "structure": {"cell": {"a": 5.155, "b": 8.634, "c": 5.193, "beta": 92.36}, "sites": [["Mg", "1a", 0, -0.0049, 0], ["W", "1c", 0.5, 0.6981, 0], ["Te", "1a", 0, 0.3967, 0], ["Te", "1b", 0, 0.2139, 0.5], ["Te", "1d", 0.5, 0.8968, 0.5], ["O", "2e", 0.1889, 0.3797, 0.6889], ["O", "2e", 0.1889, 0.0603, 0.6823], ["O", "2e", 0.2059, 0.2313, 0.1878], ["O", "2e", 0.2538, 0.5462, 0.1042], ["O", "2e", 0.2803, 0.8558, 0.1512], ["O", "2e", 0.3141, 0.731, 0.6826]], "relaxed_in": "r²SCAN", "starting_structure": "a calculated one from the Materials Project"}, "values": {"filled_shells": {"W 5d": {"electrons_per_atom": 3.0, "centre_eV": -5.23, "lower_mark_eV": -7.4, "upper_mark_eV": -3.0}, "Te 5s": {"electrons_per_atom": 1.0, "centre_eV": -9.85, "lower_mark_eV": -12.1, "upper_mark_eV": -1.5}, "Te 5p": {"electrons_per_atom": 1.4, "centre_eV": -6.16, "lower_mark_eV": -7.7, "upper_mark_eV": -3.3}, "O 2p": {"electrons_per_atom": 4.9, "centre_eV": -3.54, "lower_mark_eV": -6.9, "upper_mark_eV": -1.7}}, "shares_within_0.3_eV_of_the_valence_band_top_percent": {"O 2p": 69, "Te 5s": 18, "Te 5p": 6, "W 5d": 3, "the rest": 4}, "shares_within_0.3_eV_of_the_conduction_band_bottom_percent": {"O 2p": 35, "W 5d": 25, "Te 5s": 23, "Te 5p": 4, "the rest": 12}, "shares_of_the_highest_filled_state_percent": {"O 2p": 71, "Te 5s": 18, "Te 5p": 5, "W 5d": 2, "the rest": 4}, "shares_of_the_lowest_empty_state_percent": {"O 2p": 32, "W 5d": 29, "Te 5s": 22, "Te 5p": 4, "the rest": 13}}, "ground_state": {"method": "r²SCAN", "program": "our DFT code", "energy_above_hull_meV_per_atom": 123, "magnetic_order": "none"}, "notes_on_the_results": {"notes": ["The remaining notes are on the crystal's structure and ground state.", "Another structure of this formula, one from the Materials Project in space group P2 too but with its atoms arranged differently, lies 11 meV per atom below the crystal."]}, "run_times": {"this_property": ["Our DFT code, r²SCAN single point with density of states (17 atoms, 75 k-points, 847-point k-mesh for the density of states): 47 s on 16 vCPUs (AMD EPYC)."]}}